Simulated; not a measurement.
{"formula": "La6SbP2Se3", "space_group": "C2/m", "property": "relaxed structure and formation energy", "method": {"name": "r²SCAN+rVV10", "program": "dft"}, "notes": ["A learned potential took the relaxation's first steps, and DFT finished it. No distortion of lower symmetry was looked for, except any that an order of spins or orbitals brings, so the crystal may be unstable against one.", "The values with spin–orbit coupling rest on a further run, with no atom moved. All the others leave it out.", "The hull is built from a list of measured and predicted phases of these elements, in the same method. Most of those were relaxed by a learned potential and then loosely by DFT, which in a few left the potential's cell as it was.", "The states at the Fermi level are averaged over about 0.1 eV.", "A label such as La1 counts that element's sites, in the structure's order.", "The formation energy is relative to double hcp La, rhombohedral Sb, black P (measured enthalpies usually start from red P or else from white P, which lies higher) and trigonal Se.", "Our list of phases has no other structure of this formula, so none was compared."], "structure": {"cell": {"a": 18.956, "b": 4.334, "c": 8.731, "beta": 103.24}, "sites": [["La", "4i", 0.1709, 0, 0.1004], ["La", "4i", 0.1711, 0, 0.5747], ["La", "4i", 0.4941, 0, 0.7384], ["Sb", "2a", 0, 0, 0], ["P", "4i", 0.332, 0, 0.6646], ["Se", "2c", 0, 0, 0.5], ["Se", "4i", 0.3359, 0, 0.1667]], "relaxed_in": "r²SCAN+rVV10", "before_relaxation": {"source": "a calculated one from the Alexandria database", "space_group": "C2/m", "cell": {"a": 19.014, "b": 4.348, "c": 8.749, "beta": 103.33}, "sites": [["La", "4i", 0.1712, 0, 0.101], ["La", "4i", 0.1713, 0, 0.5742], ["La", "4i", 0.4937, 0, 0.7379], ["Sb", "2a", 0, 0, 0], ["P", "4i", 0.3319, 0, 0.6645], ["Se", "2c", 0, 0, 0.5], ["Se", "4i", 0.336, 0, 0.1669]]}}, "values": {"formation_energy_eV_per_atom": -2.034, "energy_above_hull_meV_per_atom": 23, "cohesive_energy_eV_per_atom": 5.65, "band_gap_eV": 0.0, "states_at_fermi_level_per_eV_per_atom": 0.39, "unenhanced_sommerfeld_coefficient_mJ_per_K2_per_mol_of_atoms": 0.91, "density_g_per_cm3": 5.97, "volume_Å3_per_atom": 29.09, "magnetic_order": "none", "formation_energy_with_spin_orbit_eV_per_atom": -2.036, "band_gap_with_spin_orbit_eV": 0.0, "states_at_fermi_level_with_spin_orbit_per_eV_per_atom": 0.39, "dimensions_of_bonding": 3, "is_polar": false, "nearest_neighbours_Å": {"La–P": 2.97, "La–Se": 3.02, "La–Sb": 3.13}, "neighbours": {"La1": "2 P at 2.99 Å, 3 Se (1 at 3.05 and 2 at 3.16 Å) and 1 Sb at 3.16 Å", "La2": "3 P (1 at 2.97 and 2 at 3.00 Å) and 3 Se (2 at 3.15 and 1 at 3.16 Å) [LaP₃Se₃ octahedron, angles 86 to 92°]", "La3": "1 P at 2.99 Å, 3 Se (2 at 3.02 and 1 at 3.14 Å) and 2 Sb at 3.13 Å [LaPSe₃, with angles of 89, 92, 93 and 177°]", "Sb": "6 La (4 at 3.13 and 2 at 3.16 Å) [octahedron, angles 86 to 94°]", "P": "6 La (1 at 2.97, 3 at 2.99 and 2 at 3.00 Å)", "Se1": "6 La (4 at 3.02 and 2 at 3.16 Å)", "Se2": "6 La at 3.05 to 3.16 Å"}, "lowest_mixture_of_other_formulas": [{"formula": "La2PSe", "space_group": "R-3m", "share_of_atoms": 0.4, "formation_energy_eV_per_atom": -2.127, "structure_is_from": "Alexandria"}, {"formula": "La3PSe2", "space_group": "C2/m", "share_of_atoms": 0.4, "formation_energy_eV_per_atom": -2.187, "structure_is_by_analogy": true}, {"formula": "La6Sb5Se", "space_group": "C2/m", "share_of_atoms": 0.2, "formation_energy_eV_per_atom": -1.66, "structure_is_from": "Alexandria"}], "energy_above_that_mixture_meV_per_atom": 23}, "notes_on_the_results": {"notes": ["Through its 2 P and 3 Se, La1 shares edges with 8 La, and corners with 9 La (La–P/Se–La 92 to 178°). Through its 3 P and 3 Se, La2 shares edges with 12 La, and corners with 6 La (La–P/Se–La 175 to 180°). Through its 1 P and 3 Se, La3 shares edges with 5 La, and corners with 10 La (La–P/Se–La 92 to 180°). That count leaves out Sb.", "No lower state came from starting with parallel spins."], "on_the_method": {"known_error": "On compounds with a large volume per atom in our tests, it missed measured formation enthalpies by 0.06 eV per atom and volumes by 1.7% on average. Its competing phases and elements may have used any of our builds. Put on one zero, their energies agreed within 0.13 meV per atom in nine of ten, but about one magnetic run in fifty ended in another state."}}, "run_times": {"relaxation_and_ground_state": ["The learned potential PET-MAD, first guess at the structure, which DFT may not use (12 atoms): 15 s on 4 vCPUs (AMD EPYC).", "r²SCAN+rVV10 single point (12 atoms, 36 k-points, spin-polarised): 24 s on 4 vCPUs (AMD EPYC).", "r²SCAN+rVV10 single point, 4 runs (12 atoms): from 4 s (96 k-points, light settings) to 17 s (288 k-points) on 16 vCPUs (AMD EPYC), summing to 45 s.", "r²SCAN+rVV10 relaxation (12 atoms, 135 k-points, 4 steps): 18 s on 16 vCPUs (AMD EPYC).", "r²SCAN+rVV10 single point with band energies (12 atoms, 162 k-points, bands at 204 k-points): 27 s on 16 vCPUs (AMD EPYC).", "r²SCAN+rVV10 single point with density of states (12 atoms, 64 k-points, 512-point k-mesh for the density of states): 16 s on 16 vCPUs (AMD EPYC).", "r²SCAN+rVV10+SOC single point with density of states (12 atoms, 64 k-points, 512-point k-mesh for the density of states): 68 s on 16 vCPUs (AMD EPYC).", "Together these used 49 vCPU-minutes."]}}